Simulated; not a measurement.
{"formula": "Sr2Pt4P3", "space_group": "I-4m2", "property": "orbital make-up of the electronic states", "method": {"name": "r²SCAN, with Löwdin's projections of the states", "program": "our DFT code", "known_error": "In our tests on 61 crystals, our DFT code and VASP agreed within 0.05 eV on a centre and 1 point on a share nine times in ten, but another choice of orbitals often changes a share by 10 to 60% of itself, and typically moves a centre by 0.1 eV, or by 0.3 for an early metal's d and 0.7 for a metal's p."}, "notes": ["Our DFT code projects the states on free atoms' orbitals, made orthogonal by Löwdin's method, and our own script averages over energy, so counts and shares are approximate.", "A shell's centre is the mean energy of the middle 80% of its filled states, over all its element's atoms, and its marks are the means around their 10% and 90% points. Its count includes its share of the bonds, so a formally empty shell has one too.", "Energies are from the Fermi level, and states are counted down to −12 eV, or −17 for P 3p. A shell may have gaps between its marks, so its centre is a mean and needn't be a level. Weight in a distant band can pull a mark far out, and the centre too.", "Densities of states are of both spins, and are converged to about 5%, except beside narrow peaks and in dips. Those at the Fermi level are averaged over about 0.1 eV, so beside a steep edge they take in its tail.", "The rest of the states lies in shells that aren't named, such as most elements' outer s, or in no orbital, as between the atoms. Most metals' empty p shells aren't projected on, so their neighbours' counts and shares take in part of that weight.", "The empty d shell of Sr is projected on for the shares, and not for the counts.", "The d shell of Sr is wide enough to take in part of the neighbours' states, so its weight at the Fermi level can be too high.", "These states are calculated without spin–orbit coupling, which would split Pt 5d."], "structure": {"cell": {"a": 4.202, "c": 19.22}, "sites": [["Sr", "4e", 0, 0, 0.129], ["Pt", "4e", 0, 0, 0.3056], ["Pt", "4f", 0, 0.5, 0.4998], ["P", "2c", 0, 0.5, 0.25], ["P", "4e", 0, 0, 0.4275]], "relaxed_in": "r²SCAN", "starting_structure": "a calculated one, made by putting other elements into a structure from the Materials Project or the Crystallography Open Database and relaxing it with the learned potential PET-OMat"}, "values": {"filled_shells": {"Pt 5d": {"electrons_per_atom": 9.0, "centre_eV": -3.54, "lower_mark_eV": -5.9, "upper_mark_eV": -1.6}, "P 3p": {"electrons_per_atom": 3.8, "centre_eV": -4.45, "lower_mark_eV": -7.0, "upper_mark_eV": -0.9}}, "states_at_the_fermi_level_per_eV_per_atom": 0.53, "mean_states_per_eV_per_atom_in_ranges_from_the_fermi_level": {"−1.5 to 0 eV": 0.48, "−0.3 to 0 eV": 0.55, "0 to 0.3 eV": 0.34, "0 to 1.5 eV": 0.24}, "shares_at_the_fermi_level_percent": {"Pt 5d": 57, "P 3p": 26, "Sr 4d": 8, "the rest": 9}, "states_at_the_fermi_level_per_eV_per_atom_of_its_element": {"Sr 4d": 0.2, "Pt 5d": 0.68, "P 3p": 0.41}}, "ground_state": {"method": "r²SCAN", "program": "our DFT code", "energy_above_hull_meV_per_atom": 12, "magnetic_order": "none"}, "notes_on_the_results": {"notes": ["Within 1.5 eV of the Fermi level the density of states, per eV and atom and averaged over about 0.1 eV, is highest (0.66) at −0.05 eV. It stays above half of that from −0.28 to +0.13 eV. Within 1.5 eV of the Fermi level it is lowest (0.18) at +1.45 eV."]}, "run_times": {"this_property": ["Our DFT code, r²SCAN single point with density of states, 2 runs (9 atoms, 9×9×9 k-mesh, 16×16×16 k-mesh for the density of states): 47 to 49 s each on 16 vCPUs (AMD EPYC).", "Of these, the runs added for the analysis of the shells (methods run: r²SCAN) used 13 vCPU-minutes.", "Of these, the runs added for the analysis of the Fermi level (methods run: r²SCAN) used 13 vCPU-minutes.", "A calculation may also rest on runs that weren't added for it."]}}